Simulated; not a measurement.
{"formula": "CsCaMnCl5", "space_group": "C2/c", "property": "orbital make-up of the electronic states", "method": {"name": "r²SCAN+U+rVV10 (U = 1.7 eV on Mn), with Löwdin's projections of the states", "program": "our DFT code", "known_error": "In our tests on eleven compounds of Cr to Ni, VASP's U, which acts on other orbitals than our DFT code's, gave the d states 1 to 9 points more of the valence edge, in one made the lowest empty state another band's, and moved the d states' centre up by up to 0.4 eV and the anion's p down by up to 0.6 in the five where those were compared, while another choice of orbitals often changes a share by 10 to 60% of itself."}, "notes": ["Our DFT code projects the states on free atoms' orbitals, made orthogonal by Löwdin's method, and our own script averages over energy, so counts and shares are approximate.", "A shell's centre is the mean energy of the middle 80% of its filled states, over all its element's atoms, and its marks are the means around their 10% and 90% points. Its count includes its share of the bonds, so a formally empty shell has one too.", "Energies are from the valence-band top, and states are counted down to −12 eV, or −17 for Cs 5p and Cl 3p. A shell may have gaps between its marks, so its centre is a mean and needn't be a level. Weight in a distant band can pull a mark far out, and the centre too.", "The U lowers the filled states of the shell that it acts on and raises the empty ones, so these figures depend on its size.", "The shares of the highest filled and the lowest empty state are means over any states that are degenerate with them. Those within 0.3 eV can differ, since a flatter band nearby can outweigh that state.", "The rest of the states lies in shells that aren't named, such as most elements' outer s, or in no orbital, as between the atoms. At the lowest empty state it is so large that the named shells are a poor description. Most metals' empty p shells aren't projected on, so their neighbours' counts and shares take in part of that weight.", "The empty d shell of Ca is projected on for the shares, and not for the counts.", "The empty d shell of Cs isn't projected on, so the other atoms' shares take in part of that weight.", "The d shell of Ca is wide enough to take in part of the neighbours' states, so its weight in the filled states can be too high.", "These states are calculated without spin–orbit coupling, which would split Cs 5p.", "The remaining notes are on the crystal's structure and ground state.", "In our tests on five chlorides and bromides, the gap in r²SCAN with a U was up to 1.5 eV too narrow.", "r²SCAN+U+rVV10 can choose the wrong magnetic order, or give one to a crystal that really has none."], "caution": "The crystal's structure or ground state is in some doubt; see the notes after the results.", "structure": {"cell": {"a": 9.048, "b": 12.349, "c": 9.78, "beta": 112.01}, "sites": [["Cs", "4e", 0, 0.3455, 0.25], ["Ca", "4a", 0, 0, 0], ["Mn", "4e", 0, 0.6874, 0.25], ["Cl", "4e", 0, 0.0755, 0.25], ["Cl", "8f", 0.1054, 0.2051, 0.6069], ["Cl", "8f", 0.1889, 0.4227, 0.9349]], "relaxed_in": "r²SCAN+U+rVV10 (U = 1.7 eV on Mn)", "starting_structure": "a calculated one from the Alexandria database"}, "values": {"filled_shells": {"Cs 5p": {"electrons_per_atom": 6.0, "centre_eV": -6.12, "lower_mark_eV": -6.2, "upper_mark_eV": -5.7}, "Mn 3d": {"electrons_per_atom": 5.2, "centre_eV": -2.35, "lower_mark_eV": -3.5, "upper_mark_eV": -0.3}, "Cl 3p": {"electrons_per_atom": 5.7, "centre_eV": -1.59, "lower_mark_eV": -3.0, "upper_mark_eV": -0.7}}, "shares_within_0.3_eV_of_the_valence_band_top_percent": {"Cl 3p": 66, "Mn 3d": 31, "Ca 3d": 1, "the rest": 2}, "shares_within_0.3_eV_of_the_conduction_band_bottom_percent": {"Mn 3d": 85, "Ca 3d": 4, "Cl 3p": 3, "the rest": 9}, "shares_of_the_highest_filled_state_percent": {"Cl 3p": 68, "Mn 3d": 30, "the rest": 2}, "shares_of_the_lowest_empty_state_percent": {"Ca 3d": 5, "Cl 3p": 3, "the rest": 92}, "other_spins_edge_below_the_valence_band_top_eV": 0.71, "other_spins_edge_above_the_conduction_band_bottom_eV": 0.1, "top_and_bottom_have_opposite_spins": false}, "ground_state": {"method": "r²SCAN+U+rVV10", "program": "our DFT code", "energy_above_hull_meV_per_atom": 73, "magnetic_order": "ferromagnetic", "kind_of_order_is_decided_in_this_method": false}, "notes_on_the_results": {"notes": ["The highest energy at which Cs 5p holds most of the states is −6.04 eV, and the next band begins 2.35 eV above that.", "The remaining notes are on the crystal's structure and ground state.", "The magnetic order is undecided, since the lowest states are too close to rank with confidence.", "The gap depends on the order: in r²SCAN+U+rVV10 and on the same k-points, another state, with opposed spins and no net moment, has a gap that is 0.26 eV wider."]}, "run_times": {"this_property": ["Our DFT code, r²SCAN+U+rVV10 single point with density of states, 2 runs (16 atoms, 48 k-points, 384-point k-mesh for the density of states, spin-polarised): 50 s each on 16 vCPUs (AMD EPYC).", "Of these, the runs added for the analysis of the shells (methods run: r²SCAN+U+rVV10) used 13 vCPU-minutes.", "Of these, the runs added for the analysis of the band edges (methods run: r²SCAN+U+rVV10) used 13 vCPU-minutes.", "A calculation may also rest on runs that weren't added for it."]}}